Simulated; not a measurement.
{"step": "Ga• + HCl → Ga–Cl + H", "site": "a dangling bond on Ga, backed by three N", "place": "0.6 Å into the Al₀.₂₅Ga₀.₇₅N from interface 1, the metal face, (0001), of Al₀.₂₅Ga₀.₇₅N under SiO₂", "stack": "SiO₂ on the polar faces of Al₀.₂₅Ga₀.₇₅N", "series": ["a molecule that passivates one dangling bond and frees an H atom (at H156, a dangling bond on Ga, backed by three N) in a stack of SiO₂ on the polar faces of Al₀.₂₅Ga₀.₇₅N, by the molecule", "the step X• + HCl → X–Cl + H (X is the site's own atom), at the dangling bonds in a stack of SiO₂ on the polar faces of Al₀.₂₅Ga₀.₇₅N"], "model": "The clean cell has 266 atoms and is 11.5 × 11.5 Å in the plane. It repeats 12 Å of Al₀.₂₅Ga₀.₇₅N and 13 Å of amorphous SiO₂, with no vacuum. In the plane the Al₀.₂₅Ga₀.₇₅N has r²SCAN's lattice constant of GaN (a = 3.184 Å). About a quarter of each plane's cations are Al, at random, but its band edges are an ordered alloy's. The film is one small, fully bonded network of about 2.3 g/cm³, which stands in for the glass. Interface 1 has nine Ga–O and three Al–O bonds to the film. Interface 2 has seven N–Si and four N–Ga bonds to the film, with four Ga atoms in the film beside it. Both faces' bonding was chosen by counting electrons, to fill every bond and to offset the crystal's polarisation. The cell has one threefold Al atom and three threefold O atoms. The cell began with the bonds of a model of SiO₂ on the polar faces of GaN. That is one of 48 networks that were annealed by switching bonds under a model of springs, with six H atoms on chosen sorts of site. The learned potential PET-MAD relaxed the lowest, and r²SCAN chose among eight for a low energy, a clean gap, a small field in the channel and a usual density. The cell was aged until 47 anneals and pushes with PET-MAD proposed nothing that r²SCAN put 0.01 eV lower. r²SCAN then relaxed its atoms and its period. A real interface has many local structures, and this is only one.", "method": "Plane-wave PAW DFT in our DFT code, with waves that fade out about a cutoff of 510 eV and end at 561, the one k-point (¼, ¼, ¼) and 0.01 eV of Gaussian smearing. A model of springs sketched routes for this step, with its possible partners and the sides from which they meet. PET-MAD and another learned potential followed those, and proposed 4 routes. The meta-GGA r²SCAN took a single point at each one's top, and relaxed the ends of the lowest 3, with all atoms free in a fixed lattice. It ran a climbing-image nudged elastic band of five inner images on 2 of them, and the one with about the lowest top is given, with a preference for the named bonds and for low ends. The screened hybrid HSE06 then relaxed that route's ends and band again. The values in the double range-separated hybrid HISS and the long-range corrected hybrid LC-ωPBE are single points on HSE06's structures. The values in r²SCAN+rVV10 and the GGA RPBE are single points on r²SCAN's structures. The periodic images of each stage's fitted dipole are removed by this study's own model of layered dielectrics. Every functional's start, top and end were solved with a search for lower electronic states. This is one step at one site of one model, and another mechanism can be lower. The energies have no vibrations, tunnelling or temperature.", "known_errors": "Against 10 measured activation energies of H₂'s reaction with dangling bonds and of the H's loss, with zero-point terms, HSE06 was 0.35 eV off on average (16% of their size). That missed our marks, but beat predicting no change between like cases. The others' mean misses were: HISS 0.36 eV (17%), r²SCAN 0.39 eV (18%). At the Si and Ge of a channel, its barriers counted from H₂ in the gas were on average 0.33 eV too low (21%), and its energies to free an H atom 0.48 eV too high (18%). Some of the measured barriers count from H₂ dissolved in the oxide, which could move that first error by 0.1 eV (6%) either way. Those are all in Si, SiGe, SiC or SiO₂, and no other material's, passivant's or step's energy was checked. In 162 cases drawn at random, a wider search from another seed found a top over 0.1 eV lower in r²SCAN for 11, by up to 1.05 eV (65% of its barrier). In 124 cases, VASP's r²SCAN barrier on the same structures differed by 0.01 eV on average (0.9%). A site alone was relaxed once from the clean stack's structure, with no search for lower forms. ", "notes": ["In HSE06 and r²SCAN the H that is given off ends bonded to O151, and not as a free atom.", "In HSE06 and r²SCAN the program warned that an end may lie above its minimum, which would make the barrier from it too low.", "In HSE06 and r²SCAN an atom over 5 Å away moves by over 0.4 Å between the ends, so the energies may include a change in the stack itself.", "In HSE06 the path from the end has to climb at least 1.27 eV out of a well past the top, which is more than its barrier. So no rate is given that way.", "In HSE06 the path passes a well of at least 1.27 eV, so it is more than one step, and only one of its tops was climbed.", "In HSE06 the path dips at least 1.27 eV under its start on that side of the top, so the barrier from that dip is higher.", "In r²SCAN the path passes a well of at least 0.84 eV, so it is more than one step, and only one of its tops was climbed.", "In r²SCAN the path dips at least 0.84 eV under its start on that side of the top, so the barrier from that dip is higher.", "The two paths differ in whether Ga150–O243 changes, so some of the functionals' spread may come from that."], "conventions": "The reaction energy is the end's less the start's. Each is this route's own local minimum, with the reactants or the products side by side, and their lowest form can lie well under it. Atoms keep their numbers in the clean stack, but for added ones and the site's own H, which follow those, and z runs across the layers. Each near atom is given in one periodic image, so a bond may cross the cell's edge. An IAO charge is an atom's charge in our DFT code's intrinsic atomic orbitals.", "bonds_in_HSE06": {"broken": ["Ga137–O151", "Ga142–O154", "Ga150–O243", "Cl267–H268"], "formed": ["Al136–Cl267", "Ga138–Cl267", "Ga150–O153", "O151–H268"]}, "barrier_eV": {"HSE06": 0.34, "HISS": 0.31, "LC-ωPBE": 0.37, "r²SCAN": 0.35, "r²SCAN+rVV10": 0.37, "RPBE": 0.68}, "reverse_barrier_eV": {"HSE06": 0.99, "HISS": 1.06, "LC-ωPBE": 1.03, "r²SCAN": 0.9, "r²SCAN+rVV10": 0.88, "RPBE": 0.93}, "reaction_energy_eV": {"HSE06": -0.65, "HISS": -0.75, "LC-ωPBE": -0.66, "r²SCAN": -0.54, "r²SCAN+rVV10": -0.51, "RPBE": -0.25}, "eV over the neutral dangling bond alone and HCl in the gas": {"start": {"HSE06": 0.63, "HISS": 0.54, "LC-ωPBE": 0.57, "r²SCAN": 0.33, "r²SCAN+rVV10": 0.0, "RPBE": 1.19}, "top": {"HSE06": 0.97, "HISS": 0.85, "LC-ωPBE": 0.94, "r²SCAN": 0.68, "r²SCAN+rVV10": 0.37, "RPBE": 1.87}, "end": {"HSE06": -0.02, "HISS": -0.21, "LC-ωPBE": -0.09, "r²SCAN": -0.22, "r²SCAN+rVV10": -0.51, "RPBE": 0.94}}, "agreement_of_the_functionals": {"spread_of_the_barrier": "0.37 eV, or 109% of HSE06's barrier", "all_give_the_reaction_energy_one_sign": true}, "paths": {"HSE06": {"distance_along_it_angstrom": [0.0, 3.54, 5.5, 8.6, 11.6, 13.36, 16.33], "uncorrected_energy_eV": [0.0, -0.42, -0.78, -1.27, -0.07, 0.34, -0.65], "lengths_angstrom": {"Al136–Cl267": [4.26, 3.39, 3.41, 3.5, 2.91, 2.43, 2.39], "Ga137–O151": [2.23, 2.71, 2.84, 2.9, 2.76, 2.73, 2.93], "Ga138–Cl267": [5.03, 3.83, 3.69, 4.03, 3.71, 2.56, 2.39], "Ga142–O154": [2.12, 2.99, 3.08, 2.96, 2.96, 2.97, 2.86], "Ga150–O153": [2.9, 2.89, 2.89, 3.13, 2.11, 2.1, 2.11], "Ga150–O243": [2.27, 2.23, 2.17, 2.35, 3.11, 3.09, 3.09], "O151–H268": [4.28, 2.88, 3.98, 4.64, 4.53, 3.71, 1.0], "Cl267–H268": [1.28, 1.33, 1.77, 1.94, 1.83, 2.91, 2.93]}}, "r²SCAN": {"distance_along_it_angstrom": [0.0, 4.33, 4.9, 6.85, 8.77, 11.16, 14.14], "uncorrected_energy_eV": [0.0, -0.84, -0.66, -0.12, -0.09, 0.36, -0.54], "lengths_angstrom": {"Al136–Cl267": [4.3, 3.39, 3.43, 3.49, 3.28, 2.43, 2.39], "Ga137–O151": [2.19, 2.87, 2.83, 2.83, 2.82, 2.68, 2.92], "Ga138–Cl267": [5.05, 3.71, 3.78, 3.71, 3.86, 2.57, 2.4], "Ga142–O154": [2.09, 3.18, 3.17, 3.05, 2.94, 2.99, 2.84], "Ga150–O153": [2.92, 2.81, 2.9, 2.91, 2.67, 2.1, 2.11], "O151–H268": [4.27, 3.1, 3.02, 3.98, 4.26, 3.67, 1.01], "Cl267–H268": [1.29, 1.82, 1.58, 1.3, 1.35, 2.84, 2.93]}}}, "hydrogen's_vibrations_in_r²SCAN": {"moving_atoms_with_all_others_held": ["H268"], "harmonic_modes_per_cm": {"start": [261, 383, 2856], "top": ["440i", 580, 718], "end": [534, 1247, 2708]}, "zero_point_energy_to_add_eV": {"barrier": {"H": -0.137, "D": -0.097}, "reverse_barrier": {"H": -0.198, "D": -0.14}, "reaction_energy": {"H": 0.061, "D": 0.043}}}, "rates": {"about": "Estimates as (kT/h) exp(−barrier/kT), with any zero-point term above, and with no entropy or tunnelling. They are for atoms that already lie as at that end, so the supply of a reactant isn't in them. A barrier under 0.15 eV has none, nor has a path with no top between its ends, or an end that is held or that lies over a dip. The isotope ratio is from the harmonic partition functions of the modes above. An error of 0.1 eV is a factor of 18 at 125 °C, and of 6 at 400 °C.", "reverse at 125 °C": {"log10_per_second": {"r²SCAN": 4.0, "r²SCAN+rVV10": 4.3, "RPBE": 3.7}, "spread_in_decades": 0.6, "rate_over_that_with_D_for_every_moving_H": 5.1}, "reverse at 400 °C": {"log10_per_second": {"r²SCAN": 7.9, "r²SCAN+rVV10": 8.0, "RPBE": 7.7}, "spread_in_decades": 0.3, "rate_over_that_with_D_for_every_moving_H": 2.6}}, "electrons_in_HSE06": {"gap of Al₀.₂₅Ga₀.₇₅N, eV": 3.72, "start": {"iao_charges": {"Cl267": -0.14, "H268": 0.23, "Ga138": 0.61}, "hirshfeld_spins": {"Ga138": 0.52}, "localised orbitals over the valence edge of Al₀.₂₅Ga₀.₇₅N": [{"eV": -0.79, "spin": "down", "filling": 1.0, "largest_shares": {"Cl267": 0.24, "O266": 0.05, "O223": 0.05}}, {"eV": 2.38, "spin": "up", "filling": 1.0, "largest_shares": {"Ga138": 0.5, "N122": 0.09, "N124": 0.08}}]}, "top": {"iao_charges": {"Cl267": -0.13, "H268": 0.06, "Ga138": 0.91}, "hirshfeld_spins": {"H268": 0.36, "O154": 0.21, "Ga137": 0.1, "N121": 0.08}, "localised orbitals over the valence edge of Al₀.₂₅Ga₀.₇₅N": [{"eV": 0.5, "spin": "up", "filling": 1.0, "largest_shares": {"H268": 0.37, "O154": 0.21, "N121": 0.08, "N132": 0.06}}, {"eV": 3.11, "spin": "down", "filling": 0.0, "largest_shares": {"H268": 0.36, "O154": 0.16, "N121": 0.08, "Ga137": 0.07}}]}, "end": {"iao_charges": {"Cl267": -0.17, "H268": 0.34, "Ga138": 0.87}, "hirshfeld_spins": {"Ga137": 0.43, "N132": 0.09, "H268": 0.09, "O151": 0.07}, "localised orbitals over the valence edge of Al₀.₂₅Ga₀.₇₅N": [{"eV": 2.44, "spin": "up", "filling": 1.0, "largest_shares": {"Ga137": 0.33, "H268": 0.19, "N132": 0.11, "Cl267": 0.07}}]}}, "ends_in_HSE06": {"start": [{"atom": "Cl267", "bonds_angstrom": {"H268": 1.282}}, {"atom": "H268", "bonds_angstrom": {"Cl267": 1.282}}, {"atom": "Ga138", "bonds_angstrom": {"N122": 1.988, "N124": 1.998, "N125": 2.014}, "bond_angles_degrees": [103.3, 105.5, 110.3]}], "end": [{"atom": "Cl267", "bonds_angstrom": {"Ga138": 2.389, "Al136": 2.392}, "bond_angles_degrees": [81.6]}, {"atom": "H268", "bonds_angstrom": {"O151": 1.0}}, {"atom": "Ga138", "bonds_angstrom": {"N122": 1.91, "N124": 1.919, "N125": 1.981, "Cl267": 2.389}, "bond_angles_degrees": [80.5, 96.5, 109.0, 114.0, 116.7, 138.3]}]}, "near_atoms_in_HSE06_angstrom": {"start": {"H268": [-0.12, 1.2, 3.53], "O154": [0.04, -1.01, 0.24], "Ga137": [0.76, 1.71, -1.35], "Ga142": [-1.42, -0.71, -1.27], "Si178": [0.44, -1.52, 1.78], "O263": [1.75, -0.65, 2.05], "N132": [1.93, 0.26, -1.83], "Cl267": [-0.94, 1.25, 2.54], "O223": [-0.63, -1.6, 3.0], "O153": [-2.83, 1.65, 0.31], "Al136": [-2.49, 2.25, -1.3], "O151": [2.04, 2.72, 0.17], "O261": [3.88, 0.68, 0.44], "Ga139": [3.75, 0.83, -1.34], "N124": [1.06, 3.42, -2.08], "Si181": [2.74, 0.21, 2.99], "Si191": [2.16, 3.05, 1.76], "O245": [2.45, 1.78, 2.72], "O266": [0.73, 3.67, 2.18], "Ga138": [-0.28, 4.59, -1.16], "O228": [-3.89, 2.23, 2.61], "Ga150": [-4.64, 0.08, -1.33], "Ga140": [2.79, 3.8, -1.29], "N122": [-2.05, 4.02, -1.86], "O264": [2.26, -0.18, 4.48], "O226": [-1.92, 4.11, 2.77], "N125": [0.62, -5.04, -1.83], "O224": [-1.06, -0.37, 5.35], "O243": [-5.02, 0.31, 0.9], "Ga107": [-2.0, 4.1, -3.81], "N93": [-0.23, 4.63, -4.46], "Ga148": [-3.32, 5.39, -1.33]}, "top, those over 0.1 Å from the start": {"H268": [0.0, 0.0, 0.0], "O154": [0.45, -1.55, 0.4], "Ga137": [0.54, 1.57, -1.32], "Ga142": [-1.57, -0.74, -1.62], "Si178": [0.56, -1.49, 2.05], "O263": [1.37, -0.12, 2.23], "Cl267": [-0.85, 2.76, 0.36], "O223": [-0.79, -1.41, 2.94], "O153": [-3.3, 0.96, 0.01], "O151": [2.28, 2.9, 0.29], "O261": [3.79, 0.55, 0.48], "N124": [1.03, 3.32, -2.04], "Si181": [2.62, 0.36, 3.12], "Si191": [2.39, 3.17, 1.87], "O245": [2.78, 1.94, 2.84], "O266": [0.94, 3.71, 2.34], "Ga138": [-0.36, 4.48, -1.46], "O228": [-3.51, 2.19, 2.38], "Ga150": [-4.55, 0.15, -1.45], "N122": [-2.13, 4.0, -1.95], "O264": [2.19, -0.01, 4.62], "O226": [-1.68, 4.1, 2.85], "N125": [0.56, -5.1, -1.75], "O224": [-1.1, -0.21, 5.35], "O243": [-5.27, 0.29, 1.55], "Ga107": [-2.08, 4.08, -3.9]}, "end, those over 0.1 Å from the start": {"H268": [1.73, 2.25, 0.23], "O154": [0.39, -1.51, 0.33], "Ga137": [0.58, 1.45, -1.31], "Ga142": [-1.57, -0.81, -1.63], "Si178": [0.54, -1.45, 1.95], "O263": [1.36, -0.08, 2.18], "N132": [1.92, 0.12, -1.92], "Cl267": [-1.08, 3.06, 0.41], "O223": [-0.78, -1.39, 2.91], "O153": [-3.3, 0.97, 0.04], "O151": [2.35, 3.01, 0.43], "O261": [3.77, 0.61, 0.46], "N124": [1.03, 3.29, -2.02], "Si181": [2.58, 0.36, 3.13], "Si191": [2.37, 3.26, 2.08], "O245": [2.74, 1.97, 2.93], "O266": [0.88, 3.75, 2.39], "Ga138": [-0.39, 4.43, -1.42], "O228": [-3.54, 2.22, 2.4], "Ga150": [-4.54, 0.12, -1.44], "N122": [-2.15, 3.98, -2.02], "O264": [2.14, -0.03, 4.62], "O226": [-1.72, 4.16, 2.96], "N125": [0.55, -5.15, -1.75], "O224": [-1.08, -0.2, 5.35], "O243": [-5.3, 0.31, 1.55], "Ga107": [-2.09, 4.05, -3.93]}}, "other_routes_in_r²SCAN": ["Its start relaxed to quite another structure.", "Its top lies 0.11 eV over the given one's."], "run_times": ["r²SCAN relaxation in our DFT code (266 atoms): 43 s on 16 vCPUs (AMD EPYC).", "r²SCAN single point with a search for lower states in our DFT code, 2 runs (265 to 266 atoms): 146 to 348 s each on 16 vCPUs (AMD EPYC, Intel Xeon).", "sketches of the reaction's routes from a model of springs: 5 s on 2 vCPUs (AMD EPYC).", "searches for saddles and their ends with a learned potential, and not DFT (267 atoms): 141 s on one shared H100.", "r²SCAN single point in our DFT code, 4 runs (267 atoms): 111 to 146 s each on 16 vCPUs (AMD EPYC, Intel Xeon, Intel Xeon 6975P-C).", "r²SCAN relaxation of a reaction's end in our DFT code, 7 runs (265 to 267 atoms): 151 to 1,142 s each on 16 vCPUs (AMD EPYC, AMD EPYC 9755, Intel Xeon).", "search of the reaction's routes with the learned potential PET-MAD (267 atoms): 1,014 s on 16 vCPUs (Intel Xeon).", "r²SCAN elastic band in our DFT code, 2 runs (267 atoms): 3,626 to 7,329 s each on 32 vCPUs (AMD EPYC, Intel Xeon).", "r²SCAN relaxation of a reaction's end in our DFT code, 3 runs (266 to 267 atoms): 13 to 17 s each on one H100.", "r²SCAN single point with a search for lower states in our DFT code, 4 runs (266 to 267 atoms): 13 to 17 s each on one H100.", "HSE06 relaxation in our DFT code (266 atoms): 25 s on one H100.", "HSE06 single point with a search for lower states in our DFT code (266 atoms): 35 s on one H200.", "HSE06 relaxation of a reaction's end in our DFT code, 4 runs (265 to 267 atoms): 24 to 30 s each on one H100.", "HSE06 elastic band in our DFT code (267 atoms): 427 s on one H100.", "HSE06 single point with a search for lower states in our DFT code, 5 runs (265 to 267 atoms): 37 to 62 s each on one H100.", "HISS single point with a search for lower states in our DFT code, 6 runs (265 to 267 atoms): 52 to 73 s each on one H100.", "RPBE single point with a search for lower states in our DFT code, 4 runs (266 to 267 atoms): 12 to 15 s each on one H100.", "RPBE single point with a search for lower states in our DFT code, 2 runs (265 to 266 atoms): 142 to 155 s each on 16 vCPUs (AMD EPYC).", "r²SCAN+rVV10 single point with a search for lower states in our DFT code, 4 runs (266 to 267 atoms): 13 to 17 s each on one H100.", "r²SCAN+rVV10 single point with a search for lower states in our DFT code, 2 runs (265 to 266 atoms): 160 to 279 s each on 16 vCPUs (AMD EPYC, Intel Xeon).", "LC-ωPBE single point with a search for lower states in our DFT code, 5 runs (265 to 267 atoms): 81 to 111 s each on one H100.", "LC-ωPBE single point with a search for lower states in our DFT code (266 atoms): 67 s on one H200.", "r²SCAN displacements of hydrogen in our DFT code, 3 runs (267 atoms): 609 to 1,255 s each on 16 vCPUs (AMD EPYC 9755, Intel Xeon)."]}